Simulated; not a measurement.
{"formula": "Ba2In3Al4Sn", "space_group": "P-4m2", "property": "electric field gradients and quadrupole couplings", "method": {"name": "r²SCAN", "program": "dft", "known_error": "In our tests on 74 crystals, 83 quadrupole couplings of various elements lay typically 10% from the measured ones, and within 25% four times in five, though small ones can be far off."}, "notes": ["The gradients are for atoms at rest. Vzz is the tensor's principal value of largest size. A coupling is the size of eQVzz/h, for the isotope's tabulated quadrupole moment Q (Stone, IAEA, INDC(NDS)-0833, 2021). A site's number counts its element's sites in the structure's order.", "Spin–orbit coupling is left out, which can move the gradients at and beside In and Sn. In our tests it moved some heavy elements' by next to nothing, and Bi's in Bi₂Se₃ by over half."], "caution": "Some of these results are doubtful; see the notes after them.", "structure": {"cell": {"a": 4.859, "c": 11.403}, "sites": [["Ba", "2g", 0, 0.5, 0.2528], ["In", "1a", 0, 0, 0], ["In", "2g", 0, 0.5, 0.6292], ["Al", "1c", 0.5, 0.5, 0.5], ["Al", "1d", 0, 0, 0.5], ["Al", "2g", 0, 0.5, 0.8695], ["Sn", "1b", 0.5, 0.5, 0]], "relaxed_in": "r²SCAN", "starting_structure": "a calculated one from the Alexandria database"}, "values": {"sites": {"Ba": {"Vzz_1e21_V_per_m2": 2.84, "asymmetry": 0.36, "isotope": "137Ba", "quadrupole_coupling_size_MHz": 16.2, "highest_NQR_line_MHz": 8.27}, "In1": {"Vzz_1e21_V_per_m2": -11.2, "asymmetry": 0.0, "isotope": "115In", "quadrupole_coupling_size_MHz": 210, "highest_NQR_line_MHz": 35.0}, "In2": {"Vzz_1e21_V_per_m2": -1.8, "asymmetry": 0.05, "isotope": "115In", "quadrupole_coupling_size_MHz": 33.6, "highest_NQR_line_MHz": 5.6}, "Al1": {"Vzz_1e21_V_per_m2": -1.85, "asymmetry": 0.0, "Vzz_axis": "along c", "isotope": "27Al", "quadrupole_coupling_size_MHz": 6.55, "highest_NQR_line_MHz": 1.97}, "Al2": {"Vzz_1e21_V_per_m2": -1.98, "asymmetry": 0.0, "Vzz_axis": "along c", "isotope": "27Al", "quadrupole_coupling_size_MHz": 7.0, "highest_NQR_line_MHz": 2.1}, "Al3": {"Vzz_1e21_V_per_m2": 1.18, "asymmetry": 0.5, "Vzz_axis": "at right angles to c", "isotope": "27Al", "quadrupole_coupling_size_MHz": 4.19, "highest_NQR_line_MHz": 1.2}, "Sn": {"Vzz_1e21_V_per_m2": -14.5, "asymmetry": 0.0}}}, "ground_state": {"method": "r²SCAN", "program": "dft", "energy_above_hull_meV_per_atom": 42, "magnetic_order": "none"}, "notes_on_the_results": {"notes": ["By Löwdin's projections, Al1's p orbital along the axis of Vzz holds 0.74 electrons, and the two across it 0.61 each on average; Al2's p orbital along the axis of Vzz holds 0.75 electrons, and the two across it 0.61 each on average; Al3's p orbital along the axis of Vzz holds 0.66 electrons, and the two across it 0.74 each on average. These counts move charge from anions to cations, so they compare only between sites with like neighbours, and to about 0.03 electron. In our tests an imbalance of under 0.2 electron followed the gradient poorly.", "At Ba, In1, In2 and Sn, a coarser mesh of k-points may change the gradient by up to a quarter, or by 0.04 × 10²¹ V/m² where it is small."]}, "run_times": {"this_property": ["r²SCAN single point with electric field gradients, 2 runs (10 atoms): 11 s (726 k-points) and 20 s (1,440 k-points) on 16 vCPUs (AMD EPYC).", "r²SCAN single point (10 atoms, 294 k-points): 29 s on 4 vCPUs (AMD EPYC).", "Together these used 10 vCPU-minutes."]}}